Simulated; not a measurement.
{"formula": "Pb3Ti2O7", "space_group": "I4/mmm", "property": "large polarons", "method": {"name": "r²SCAN, by Fröhlich's model and Feynman's solution of it, from the band masses, the Born charges and the vibrations at Γ", "program": "dft", "known_error": "In our tests on six simple semiconductors and halides, the electrons' coupling lay within 20% of the value that follows from measurements in five (listed by Devreese, arXiv:cond-mat/0004497) and was half of it in CuCl (whose measured phonon we took from memory), and holes, edges of d or f bands and compounds of Pb, Bi or Po weren't tested."}, "notes": ["The values leave out spin–orbit coupling.", "The remaining notes are on the crystal's structure and ground state.", "The gap in r²SCAN is typically 20 to 30% too narrow, by our tests."], "caution": "Some of these results are doubtful; see the notes after them.", "values": {"electron_frohlich_coupling": null, "electron_polaron_binding_meV": null, "electron_polaron_mass_m_e": null, "hole_frohlich_coupling": null, "hole_polaron_binding_meV": null, "hole_polaron_mass_m_e": null, "mean_longitudinal_polar_phonon_meV": null}, "structure": {"cell": {"a": 3.923, "c": 20.747}, "sites": [["Pb", "2a", 0, 0, 0], ["Pb", "4e", 0, 0, 0.1857], ["Ti", "4e", 0, 0, 0.4034], ["O", "2b", 0, 0, 0.5], ["O", "4e", 0, 0, 0.3096], ["O", "8g", 0, 0.5, 0.0958]], "relaxed_in": "r²SCAN", "starting_structure": "a calculated one from the Alexandria database"}, "ground_state": {"method": "r²SCAN", "program": "dft", "energy_above_hull_meV_per_atom": 67, "magnetic_order": "none"}, "notes_on_the_results": {"notes": ["A vibration at Γ is imaginary, at 138i cm⁻¹, so the crystal would distort. That vibration's kinetic energy is 86% O and 11% Pb. The model can't be solved with that vibration. ε∞, which doesn't depend on the vibrations, is 7.39."]}, "run_times": {"this_property": ["r²SCAN DFPT Γ-point phonons, permittivity and Born charges with their ground state (12 atoms, 100 k-points, further k-points of its own for the field's response): 32 s on 16 vCPUs (AMD EPYC).", "r²SCAN single point with band energies, 4 runs (12 atoms, 64 k-points): from 6 s (bands at 3 k-points) to 14 s (bands at 98 k-points) on 4 vCPUs (AMD EPYC), summing to 36 s.", "Together these used 11 vCPU-minutes."]}}